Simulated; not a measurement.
{"material": "CdI₂-type ZnBr₂ on SnS₂, parallel", "series": ["One layer on SnS₂, parallel, on a common lattice: the upper layer changes", "CdI₂-type ZnBr₂ on one layer, parallel, on a common lattice: the lower layer changes"], "method": "Plane-wave PAW DFT in VASP, with static nuclei and a dipole correction, for a free-standing stack. It's relaxed in r²SCAN+rVV10 at 480 eV and 12×12 k-points, and again in each of rev-vdW-DF2, optB86b-vdW and LDA, on that method's own lattice. The layers are strained to one lattice, at which their tensions cancel, so there is no moiré. HSE06-D3(BJ) gives single points on the r²SCAN+rVV10 structures, at 350 eV and 9×9 k-points. Levels are generalised Kohn–Sham ones, on the mesh and the lines of symmetry, or for HSE06 on its mesh and at the main method's edges and valleys. Spin–orbit coupling is left out unless it's named, and starts with spin were tried in r²SCAN+rVV10. Each layer's type of structure is assumed, and it may never have been made in that form. The whole upper layer is shifted along the cell's long diagonal, and at each shift only its mean place in the plane is held. Each stacking keeps its symmetry, which in the hollows is threefold. Barriers and stresses are read from a Fourier series through those energies and slopes. Real bilayers switch by moving their walls, so the barrier gives no coercive field. The FFT grids are set by hand, so that compared runs share them, and VASP warns wherever one is under its accurate size.", "definitions": "In the eclipsed stacking the facing anions lie over each other, and the hollow ones are a third and two thirds of the cell's long diagonal from it. A stacking's letters are its planes' sites from the bottom, with capitals for the anions and a space between layers. Two layers are parallel if the sites run the same way from the first plane of each to its second. The binding energy is against the layers alone on the same lattice, per area of one interface, and a spacing is between the facing planes of atoms. The potential's step is the electrostatic potential in the vacuum above less that below, and so is positive where the dipole points up. An electron's vacuum level is that much higher below than above. The polarisation is the dipole per area, which is ε₀ times the step. The moved electrons are those that cross the middle of a gap as the layers are put together.", "known_errors": ["Against measurements, r²SCAN+rVV10's mean absolute error, as a share of their mean, is 16% for the steps of BN's and four dichalcogenides' parallel stacks of 2 to 6 layers (chiefly Wang et al., arXiv:2108.07659, and Cao et al., arXiv:2407.20303; 14 values, mostly too low; 18% in changes between like cases, with 13 of 16 the right way; mark met); 2.8% for a BN bilayer's steps up to 1.7 GPa (arXiv:2609.30491; 5 values, mostly too high; 13% in changes between like cases, with 10 of 10 the right way; mark met); 6% for the splittings at K between the layers of WSe₂ (2 values; 36% in changes between like cases, with 1 of 1 the right way; mark met); 7% for bilayers' shear modes (10 values, mostly too low; 29% in changes between like cases, with 4 of 4 the right way; mark met); 6% for their breathing modes (7 values, mostly too low; 48% in changes between like cases, with 5 of 5 the right way; mark met); 51% for a shear wall's width in WS₂ (Weston et al., arXiv:1911.12664, who don't define it; 1 value, too high; mark missed); 0.3% for hexagonal layers' lattice constants, against their bulk crystals' (11 values, mostly too high; 2.2% in changes between like cases, with 53 of 53 the right way; mark met); 1.6% for the distances between layers' middles, against their bulk crystals' (13 values, mostly too high; 3.4% in changes between like cases, with 67 of 67 the right way; mark met). The marks are our own, and were set beforehand.", "Barriers and binding energies weren't checked against measurements. In an early sample of these bilayers, the bridge's energy differs from the RPA's by 6% (40 cases, and 30% at worst) in r²SCAN+rVV10, and by 77% (40 cases, mostly above, and 124% at worst) in HSE06-D3(BJ). Neither the RPA nor HSE06-D3(BJ) has its own spacings, on which that energy depends steeply.", "The LDA has no long-range dispersion. Its binding energies in an early sample of bilayers differ from r²SCAN+rVV10's by 34% (144 cases, mostly below, and 50% at worst).", "In an early sample, Quantum ESPRESSO differs from VASP by 7% (47 cases, mostly below, and at worst −9.9 against +1.9 mV) in the step, and 11% (56 cases, mostly below, and 18% at worst) in the bridge's energy. Each such percentage is the sum of the differences' sizes over the sum of the values'. A later case can differ by more than the sample's worst.", "A Janus layer's own step differs between the codes through Quantum ESPRESSO's potentials, which were made for PBE. In one MoSSe layer its step is 11% under VASP's with PseudoDojo's and 5% over with SG15's, while harder potentials move VASP's by under 2%.", "Band edges and gaps weren't checked against measurements. These methods' gaps, HSE06's included, are usually under a free layer's quasiparticle gap."], "layers_from_the_bottom": [{"layer": "SnS₂", "structure": "octahedral (T)", "r²SCAN+rVV10": {"own_lattice_constant_A": 3.655, "strain_percent": 0.7, "size_of_its_own_step_V": 0.0}}, {"layer": "CdI₂-type ZnBr₂", "structure": "octahedral (T)", "r²SCAN+rVV10": {"own_lattice_constant_A": 3.724, "strain_percent": -1.16, "size_of_its_own_step_V": 0.0}}], "symmetry": "The two hollow stackings aren't related by symmetry, so they can differ in energy, and their dipoles needn't be opposite.", "lattice_constant_A": {"r²SCAN+rVV10": 3.681, "rev-vdW-DF2": 3.702, "optB86b-vdW": 3.694, "LDA": 3.633}, "binding_energy_in_the_lower_hollow_meV_per_A2": {"r²SCAN+rVV10": 13.91, "LDA": 8.75}, "stackings": {"first hollow": {"sites": "AbC AbC", "spacing_A": {"r²SCAN+rVV10": 3.194, "rev-vdW-DF2": 3.116, "optB86b-vdW": 3.121, "LDA": 2.997}, "potential's_step_mV": {"r²SCAN+rVV10": 103.0, "rev-vdW-DF2": 137.1, "optB86b-vdW": 133.2, "LDA": 167.4, "HSE06-D3(BJ)": 80.9}, "upward_force_left_on_the_upper_layer_eV_per_A_per_cell": {"HSE06-D3(BJ)": -0.057}, "electrons_moved_up_1e12_per_cm2": {"r²SCAN+rVV10": [-2.98]}, "shear_mode_of_rigid_layers_per_cm": {"r²SCAN+rVV10": 15.6, "rev-vdW-DF2": 16.5, "optB86b-vdW": 16.5, "LDA": 17.4}, "breathing_mode_of_rigid_layers_per_cm": {"r²SCAN+rVV10": 29.9, "rev-vdW-DF2": 30.3, "optB86b-vdW": 30.4, "LDA": 30.8}, "gap_eV": {"r²SCAN+rVV10": 1.977, "rev-vdW-DF2": 1.516, "rev-vdW-DF2 with spin–orbit coupling": 1.515, "optB86b-vdW": 1.538, "LDA": 1.504, "HSE06": 2.488}, "valence_and_conduction_edges_against_the_vacuum_above_eV": {"r²SCAN+rVV10": [-7.073, -5.097], "rev-vdW-DF2": [-6.859, -5.343], "rev-vdW-DF2 with spin–orbit coupling": [-6.852, -5.337], "optB86b-vdW": [-6.82, -5.282], "LDA": [-6.746, -5.242], "HSE06": [-7.384, -4.896]}, "their_places": {"r²SCAN+rVV10": ["0.32 of the way from Γ to M, with 96% and 4% on the layers from the bottom", "M, with 98% and 2% on the layers from the bottom"], "rev-vdW-DF2 with spin–orbit coupling": ["0.28 of the way from Γ to M, with 94% and 6% on the layers from the bottom", "M, with 98% and 2% on the layers from the bottom"], "HSE06": ["0.32 of the way from Γ to M, with 98% and 2% on the layers from the bottom", "M, with 99% and 1% on the layers from the bottom"]}}, "second hollow": {"sites": "AbC BcA", "energy_over_the_first_hollow_meV_per_cell": {"r²SCAN+rVV10": 2.87, "optB86b-vdW": 6.28, "LDA": 8.06, "HSE06-D3(BJ)": 5.73}, "spacing_A": {"r²SCAN+rVV10": 3.221, "rev-vdW-DF2": 3.168, "optB86b-vdW": 3.168, "LDA": 3.059}, "potential's_step_mV": {"r²SCAN+rVV10": 81.5, "rev-vdW-DF2": 102.6, "optB86b-vdW": 99.7, "LDA": 117.8, "HSE06-D3(BJ)": 65.9}, "upward_force_left_on_the_upper_layer_eV_per_A_per_cell": {"HSE06-D3(BJ)": -0.054}, "electrons_moved_up_1e12_per_cm2": {"r²SCAN+rVV10": [-2.47]}, "shear_mode_of_rigid_layers_per_cm": {"r²SCAN+rVV10": 14.7, "rev-vdW-DF2": 14.5, "optB86b-vdW": 14.7, "LDA": 14.8}, "breathing_mode_of_rigid_layers_per_cm": {"r²SCAN+rVV10": 30.2, "rev-vdW-DF2": 30.3, "optB86b-vdW": 30.6, "LDA": 30.2}, "gap_eV": {"r²SCAN+rVV10": 1.94, "rev-vdW-DF2": 1.469, "rev-vdW-DF2 with spin–orbit coupling": 1.468, "optB86b-vdW": 1.493, "LDA": 1.441, "HSE06": 2.458}, "valence_and_conduction_edges_against_the_vacuum_above_eV": {"r²SCAN+rVV10": [-7.094, -5.154], "rev-vdW-DF2": [-6.892, -5.423], "rev-vdW-DF2 with spin–orbit coupling": [-6.887, -5.419], "optB86b-vdW": [-6.852, -5.359], "LDA": [-6.794, -5.353], "HSE06": [-7.398, -4.941]}, "their_places": {"r²SCAN+rVV10": ["0.32 of the way from Γ to M, with 95% and 5% on the layers from the bottom", "M, with 99% and 1% on the layers from the bottom"], "rev-vdW-DF2 with spin–orbit coupling": ["0.28 of the way from Γ to M, with 93% and 7% on the layers from the bottom", "M, with 98% and 2% on the layers from the bottom"], "HSE06": ["0.32 of the way from Γ to M, with 98% and 2% on the layers from the bottom", "M, with 99% and 1% on the layers from the bottom"]}}, "bridge": {"sites": "midway between the hollows", "energy_over_the_first_hollow_meV_per_cell": {"r²SCAN+rVV10": 13.59, "LDA": 16.52, "HSE06-D3(BJ)": 19.36}, "spacing_A": {"r²SCAN+rVV10": 3.317, "LDA": 3.157}, "potential's_step_mV": {"r²SCAN+rVV10": 75.6, "LDA": 119.2, "HSE06-D3(BJ)": 59.5}, "upward_force_left_on_the_upper_layer_eV_per_A_per_cell": {"HSE06-D3(BJ)": -0.056}}, "eclipsed": {"sites": "AbC CaB", "energy_over_the_first_hollow_meV_per_cell": {"r²SCAN+rVV10": 60.28, "optB86b-vdW": 65.91, "LDA": 54.52, "HSE06-D3(BJ)": 83.72}, "spacing_A": {"r²SCAN+rVV10": 3.817, "rev-vdW-DF2": 3.745, "optB86b-vdW": 3.736, "LDA": 3.701}, "potential's_step_mV": {"r²SCAN+rVV10": 17.8, "rev-vdW-DF2": 30.9, "optB86b-vdW": 30.9, "LDA": 33.8, "HSE06-D3(BJ)": 12.4}, "upward_force_left_on_the_upper_layer_eV_per_A_per_cell": {"HSE06-D3(BJ)": -0.052}}}, "sliding_between_the_hollows": {"change_in_the_step_from_the_first_to_the_second_mV": {"r²SCAN+rVV10": -21.5, "rev-vdW-DF2": -34.4, "optB86b-vdW": -33.5, "LDA": -49.7, "HSE06-D3(BJ)": -15.0}, "half_the_change_in_polarisation_pC_per_m": {"r²SCAN+rVV10": 0.095, "rev-vdW-DF2": 0.152, "optB86b-vdW": 0.148, "LDA": 0.22, "HSE06-D3(BJ)": 0.066}, "methods_agree_on_that_change's_sign": "yes", "methods_agree_on_the_lower_hollow": "yes", "barrier_from_the_lower_hollow_meV_per_cell": {"r²SCAN+rVV10": 13.67, "LDA": 16.9}, "barrier_from_the_lower_hollow_meV_per_A2": {"r²SCAN+rVV10": 1.165, "LDA": 1.479}, "barrier_from_the_higher_hollow_meV_per_cell": {"r²SCAN+rVV10": 10.81, "LDA": 8.84}, "largest_shear_stress_out_of_the_lower_hollow_MPa": {"r²SCAN+rVV10": 269.0, "optB86b-vdW": 300.0, "LDA": 324.0}}, "r²SCAN+rVV10_along_the_long_diagonal": {"shift_from_the_eclipsed_stacking_A": [0.0, 1.063, 2.125, 2.656, 3.188, 3.719, 4.25, 5.313], "energy_meV_per_cell": [60.28, 37.89, 0.0, 7.34, 13.59, 9.34, 2.87, 38.56], "spacing_A": [3.817, 3.552, 3.194, 3.264, 3.317, 3.281, 3.221, 3.563], "potential's_step_mV": [17.8, 45.6, 103.0, 89.5, 75.6, 75.5, 81.5, 41.5]}, "second_code": {"method": "rev-vdW-DF2 in Quantum ESPRESSO, with PseudoDojo's norm-conserving potentials at 90 Ry, on VASP's structures", "bridge's_energy_over_the_first_hollow_meV_per_cell": {"Quantum ESPRESSO": 15.63}, "first_hollow's_step_mV": {"VASP": 137.1, "Quantum ESPRESSO": 140.6}}, "r²SCAN+rVV10_structure_in_the_first_hollow": {"cell_A": [[3.1876, -1.8404, 0.0], [3.1876, 1.8404, 0.0], [0.0, 0.0, 24.0]], "fractional_positions": {"S": "0.0000 0.0000 0.3104; 0.6667 0.6667 0.4319", "Sn": "0.3333 0.3333 0.3711", "Br": "0.0000 0.0000 0.5650; 0.6667 0.6667 0.6896", "Zn": "0.3333 0.3333 0.6273"}}, "run_times": ["rev-vdW-DF2 single point in Quantum ESPRESSO, 3 runs (6 atoms): 193 to 248 s each on 16 vCPUs (AMD EPYC)."]}